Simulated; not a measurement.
{"formula": "Mn3Co2RuAs3", "space_group": "Amm2", "property": "magnetocrystalline anisotropy and orbital moments", "method": {"name": "r²SCAN with spin–orbit coupling, in the projected form, by second variation, summed by tetrahedra, without the spins' canting", "program": "dft", "known_error": "On 20 ferromagnetic metals in our tests, given their measured structures and orders, it had the measured easy direction for 16 and the anisotropy constant within a factor of two for 10, but another order can reverse its sign. r²SCAN has no unique form for spins that can tilt. On 60 random magnets with small cells, in the DFT code but with smearing, older PAW data and coarser k-meshes, the spin–orbit part in its multicollinear form, which we trust less, differed from the projected form's by a median of 21%, and had the other sign for 6."}, "notes": ["The anisotropy field is 2K/M, the magnetic hardness is √(K/μ₀M²), and the bound on the energy product is for a coercivity as large as that field.", "The anisotropy is for 0 K, and includes the dipolar energy. We haven't tested the orbital moments against measurements.", "An element's sites are numbered as they come in the structure.", "The remaining notes are on the crystal's structure and ground state.", "r²SCAN puts the magnetic metals Cr, Fe and Co too low in energy beside many of their compounds, so one that has been made can seem unstable, most of all where that element is among its competing phases.", "r²SCAN can give a metal moments that are too large, or that the real one lacks, and can choose the wrong order.", "r²SCAN's large moments on Mn made several metals' volumes over 5% too large in our tests."], "structure": {"cell": {"a": 3.654, "b": 10.644, "c": 6.345}, "sites": [["Mn", "2a", 0, 0, 0], ["Mn", "4d", 0, 0.209, 0.3759], ["Co", "4e", 0.5, 0.1241, 0.7203], ["Ru", "2b", 0.5, 0, 0.3423], ["As", "2a", 0, 0, 0.6019], ["As", "4e", 0.5, 0.1704, 0.0845]], "relaxed_in": "r²SCAN", "starting_structure": "a calculated one, made by putting other elements into a structure from the Materials Project or the Crystallography Open Database and relaxing it with the learned potential PET-OMat"}, "values": {"anisotropy_constant_MJ_per_m3": 0.25, "anisotropy_energy_meV_per_magnetic_atom": 0.038, "easy_axis": "b", "hard_axis": "c", "direction_is_clear_of_the_k_point_error": true, "anisotropy_field_T": 0.53, "magnetic_hardness_parameter": 0.47, "bound_on_the_energy_product_kJ_per_m3": 278, "spin_magnetisation_T": 1.19, "orbital_moments_μB": {"spins along b": {"Mn1": 0.024, "Mn2": 0.021, "Co": 0.026, "Ru": -0.013, "As2": 0.004}, "spins along a": {"Mn1": 0.02, "Mn2": 0.019, "Co": 0.032, "Ru": -0.011, "As2": 0.002}}}, "ground_state": {"method": "r²SCAN", "program": "dft", "energy_above_hull_meV_per_atom": 46, "magnetic_order": "ferromagnetic"}, "notes_on_the_results": {"notes": ["Spin–orbit coupling is added to the collinear state by second variation. In r²SCAN the spin moments within atomic spheres are Mn1 3.70, Mn2 3.76, Co 0.75, Ru 0.11, As1 −0.04, As2 −0.07 μB. The magnetic atoms are taken to be those of Mn1, Mn2 and Co.", "The easiest direction is b. Spins along a cost 0.0384 meV per magnetic atom more, and along c, the hardest, 0.0536. The barrier between the first two is K = 0.249 MJ/m³, to within about 0.071 from the k-points and how they are summed.", "In meV per magnetic atom, the energy along a less that along b is made of +0.0273 from spin–orbit coupling in second variation with smearing, +0.0038 from removing the smearing and +0.0073 from the dipolar fields between the atoms (without a sample's shape). Half the change in each element's spin–orbit energy is Mn −0.0204, Co +0.0194, Ru −0.0010, As +0.0291. That splits what two elements cause together equally between them, and would add up to the first part if second order were exact.", "Orbital moments are means over a site's atoms, projected on orthogonalised (Löwdin) atomic orbitals, in second variation, and positive where parallel to the atom's spin.", "The dipolar part is summed over the spin density of the run without spin–orbit coupling. It leaves out each atom's field on itself, taking an atom to be all the points that lie nearest to it. With touching spheres as the atoms, it would be +0.0076 meV per magnetic atom, in place of +0.0073.", "In its projected form, r²SCAN sees the spin density only along the direction that is being tested, so a tilt of the spins away from that direction has no exchange field. Symmetry lets the spins cant when they lie along some of these directions. The projected form leaves out the energy of that canting, which can exceed the whole anisotropy, and reverse its sign.", "The finest k-mesh has 2,592 points. The directions' energies are summed on it by tetrahedra, which have no smearing but converge more slowly with the k-mesh. The density, the spin and orbital moments and the elements' shares have a Gaussian smearing of 0.1 eV. The PAW data and the cutoff, of 561 eV, are the defaults of the DFT code."]}, "run_times": {"this_property": ["r²SCAN single point (9 atoms, 324 k-points, spin-polarised): 1.9 min on 4 vCPUs (Intel Xeon).", "NumPy and SciPy, dipolar sum over the spin density: 11 s on 4 vCPUs (Intel Xeon).", "r²SCAN single point with force-theorem magnetic anisotropy, continued from the converged state (9 atoms, 324 k-points, 2,592-point k-mesh for the non-self-consistent bands, spin-polarised): 17 min on 4 vCPUs (Intel Xeon).", "Together these used 76 vCPU-minutes."]}}